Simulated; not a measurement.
{"formula": "HTeO3", "space_group": "Pna2_1", "property": "point defect", "of": {"defect": "O vacancy", "site": ["O", "4a", 0.1484, 0.838, 0.2204]}, "method": {"name": "r²SCAN+rVV10 supercell at one k-point, searched from several starting structures in PBEsol, corrected for its size, and set against HSE06's band edges", "program": "VASP 6.6.1, with our DFT code for the band edges and the permittivity, and pydefect 0.10.1 for the correction", "known_error": "Seven anion vacancies' levels were 0.6 eV from measured ones on average; formation energies were 0.5 eV off for Schottky and Frenkel pairs, nearly all in halides, and a like calculation of neutral oxygen vacancies was 0.8 eV off."}, "notes": ["The remaining notes are on the crystal's structure and ground state.", "The gap in r²SCAN+rVV10 is typically 20 to 30% too narrow, by our tests."], "caution": "Some of these results are doubtful; see the notes after them.", "structure": {"cell": {"a": 12.017, "b": 8.018, "c": 4.726}, "sites": [["H", "4a", 0.2224, 0.1145, 0], ["H", "4a", 0.2495, 0.385, 0.1966], ["Te", "4a", 0.0603, 0.6404, 0.0437], ["Te", "4a", 0.1104, 0.0343, 0.4099], ["O", "4a", 0.0152, 0.9073, 0.6687], ["O", "4a", 0.0492, 0.546, 0.4057], ["O", "4a", 0.0762, 0.2349, 0.6123], ["O", "4a", 0.1484, 0.838, 0.2204], ["O", "4a", 0.209, 0.1693, 0.1837], ["O", "4a", 0.2323, 0.0048, 0.6764]], "relaxed_in": "r²SCAN+rVV10", "starting_structure": "a calculated one from the Materials Project"}, "values": {"host_band_gap_eV": 3.96, "stable_charges": [2, 1, 0], "further_charges_may_be_stable": true, "transition_levels": [{"charges": "+2/+1", "above_valence_band_eV": 0.61, "below_conduction_band_eV": 3.35}, {"charges": "+1/0", "above_valence_band_eV": 0.62, "below_conduction_band_eV": 3.34}], "formation_energy_with_fermi_level_at_valence_band_top_eV": {"+2": -0.7, "+1": -0.08, "0": 0.54}, "formation_energy_with_fermi_level_in_mid_gap_eV": 0.54, "growth_for_these_energies": {"chemical_potentials_from_elements_at_0_K_eV": {"O": -0.95}, "in_equilibrium_with": ["solid H₂O from the Materials Project", "solid TeO₂ from the Materials Project"]}, "unpaired_electrons": {"+2": 0, "+1": 1, "0": 0}}, "ground_state": {"method": "r²SCAN+rVV10", "program": "our DFT code", "energy_above_hull_meV_per_atom": 0, "magnetic_order": "none"}, "notes_on_the_results": {"notes": ["Charges from +2 to −4 were calculated, in a supercell of 80 atoms whose images lie 9.3 Å apart. There, at one mean-value k-point, away from Γ, VASP relaxed 23 defect structures with PBEsol, and then, with r²SCAN+rVV10, the best at each charge that the defect held. A relaxation stops, often at its first step in the second functional, once it is predicted to gain under 4 meV more in the first or 8 meV in the second, and that gain is counted. One that runs out of steps may have up to 50 meV left. The size correction (after Kumagai and Oba) uses a static permittivity of 9.2 to 14.8 by axis. Of three sites it is on the one that is lowest at a charge of 0, by 1.54 and 2.14 eV in PBEsol. Its other charges were started only there, and on another site its levels may differ. Of the six sites that O has, only three were calculated.", "Aligned by the mean electrostatic potential, HSE06's valence-band top lies 0.57 eV below r²SCAN+rVV10's, and its conduction-band bottom 0.36 eV above r²SCAN+rVV10's, whose gap is 3.03 eV with the supercell's settings. These values leave out spin–orbit coupling, which hardly changes the ground state's gap. Unless it is said below, a deep level stays put while those edges move, so its depth changes by that edge's shift.", "At a charge of 0, its 2 nearest Te (at first 1.87 to 2.08 Å away) move by up to 0.2 Å outwards and 0.2 Å inwards. At a charge of +1, with one unpaired electron and 85% of the atoms' spin on one Te and four O, its 2 nearest Te (at first 1.87 to 2.08 Å away) move about 0.1 Å outwards. At a charge of +2, its 2 nearest Te (at first 1.87 to 2.08 Å away) move about 0.25 Å outwards. At a charge of −2, its 2 nearest Te (at first 1.87 to 2.08 Å away) move by up to 0.2 Å outwards and 0.2 Å inwards. At a charge of −4, its 2 nearest Te (at first 1.87 to 2.08 Å away) move by up to 0.2 Å outwards.", "By these energies the crystal can't form from H₂ and O₂ at 1000 K and 1 bar (−0.71 eV for H and −1.10 eV for O), so the growth that needs the least of those gases is taken, whether or not it is the best.", "The following capture's numbers are only for information, and aren't settled, since the energy of one of its two charges isn't. At a charge of −2 the defect can capture a hole from the valence-band top, which frees 2.45 eV. The atoms then move, by 4.1 amu^½ Å in mass-weighted distance, and give 0.98 eV to phonons, so the emission peaks at 1.47 eV. Of that relaxation, 0.08 eV is the correction for the cell's size, mostly for the ions' polarisation beyond it. The motion and its forces are only those within the cell. By the forces that set off that motion, the phonons' mean energy is 64 meV, and so the Huang–Rhys factor is 15. That makes the band 0.59 eV wide at half its height in the cold, and 0.64 eV at 300 K. The two states' parabolas cross 0.55 eV up, which is the classical barrier to capture without light. Any error in HSE06's gap passes into these energies. This capture is at the level (−1/−2), 2.45 eV above the valence-band top and 1.51 eV below the conduction-band bottom. That isn't among the levels above, since the state at a charge of −1 misses being stable by 0.42 eV where it comes nearest. In that state, with one unpaired electron and 69% of the atoms' spin on one Te and four O, its 2 nearest Te (at first 1.87 to 2.08 Å away) move by up to 0.2 Å outwards and 0.2 Å inwards.", "At a charge of −2, but for the move of the conduction-band bottom to HSE06's, electrons are bound hardly more deeply than in the perfect crystal, if at all, and may lie on the host. So that charge isn't counted. At a charge of −4, but for the move of the conduction-band bottom to HSE06's, electrons are bound hardly more deeply than in the perfect crystal, if at all, and may lie on the host. So that charge isn't counted. Whether a charge more negative than 0 is stable isn't known, since that turns on an energy that this method can't give.", "These numbers aren't settled, and are only for information. With the Fermi level at the valence-band top, the formation energy came out at 3.84 eV at a charge of −1, 6.29 eV at −2, 9.76 eV at −3 and 12.38 eV at −4. Counted from the valence-band top, the runs put the level (0/−2) at 2.88 eV and the level (−2/−4) at 3.04 eV.", "With the Fermi level less than 0.35 eV above the valence-band top its energy is below zero, so it would form until it had pushed the Fermi level back.", "The charge +1 is stable by only 0.01 eV, which is within this method's error, so it may not be stable at all. HSE06 often makes so wide a gap too narrow, by a few tenths of an eV or, in the widest, by over 2 eV, so levels may lie further from one edge or both than is given, and one just inside the true gap may be missed. The edges' error also passes into the formation energies of charged states, and of those with a shallow or localised carrier.", "The remaining notes are on the crystal's structure and ground state.", "Only estimates put some other structures of this formula higher, so one may still be lower. They rest partly on a stored DFT result in our DFT code's r²SCAN+D4, shifted by a fit to the scale of our DFT code's r²SCAN+rVV10, and partly on a structure that a learned potential relaxed, and DFT didn't."]}, "run_times": {"this_property": ["Our DFT code, r²SCAN single point (40 atoms, 24 k-points): 26 s on 4 vCPUs (AMD EPYC).", "Our DFT code, r²SCAN single point (40 atoms, 96 k-points): 20 s on 16 vCPUs (AMD EPYC).", "Our DFT code, r²SCAN single point with band energies, 4 runs (40 atoms): from 10 s (24 k-points, bands at 7 k-points) to 26 s (24 k-points, bands at 44 k-points) on 16 vCPUs, summing to 62 s.", "Our DFT code, HSE06 single point with band energies (40 atoms, 18 k-points, bands at 2 k-points): 4.5 min on 16 vCPUs (Intel Xeon).", "Our DFT code, r²SCAN DFPT Γ-point phonons, permittivity and Born charges with their ground state (40 atoms, 24 k-points, further k-points of its own for the field's response): 4.7 min on 16 vCPUs (Intel Xeon).", "pydefect, finite-size charge corrections, 26 runs: 2 to 5 s each on 4 vCPUs (AMD EPYC), summing to 72 s.", "Its runs, timed or not, include those on the perfect crystal, and any on an element, but not those behind its hull of competing phases."]}}